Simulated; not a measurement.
{"formula": "Zr2NiSb", "space_group": "P2_1/m", "property": "relaxed structure and formation energy", "method": {"name": "r²SCAN", "program": "dft", "known_error": "On magnetic metals in our tests, it missed measured formation enthalpies by 0.08 eV per atom and volumes by 2% on average. Its competing phases and elements may have used any of our builds. Put on one zero, their energies agreed within 0.13 meV per atom in nine of ten, but about one magnetic run in fifty ended in another state."}, "notes": ["A learned potential took the relaxation's first steps, and DFT finished it. No distortion of lower symmetry was looked for, except any that an order of spins or orbitals brings, so the crystal may be unstable against one.", "The values with spin–orbit coupling rest on a further run, with no atom moved and the spins started along c. All the others leave it out.", "The hull is built from a list of measured and predicted phases of these elements, in the same method. Most of those were relaxed by a learned potential and then loosely by DFT, which in a few left the potential's cell as it was.", "In our tests the cohesive energies of 22 transition metals missed by 0.4 eV per atom on average, and a compound carries its elements' errors in proportion.", "The states at the Fermi level are averaged over about 0.1 eV.", "A label such as Zr1 counts that element's sites, in the structure's order.", "The formation energy is relative to ω-Zr (lower in r²SCAN than its usual form), ferromagnetic fcc Ni and rhombohedral Sb.", "Our list of phases has no other structure of this formula, so none was compared."], "caution": "Some of these results are doubtful; see the notes after them.", "values": {"formation_energy_eV_per_atom": -0.661, "energy_above_hull_meV_per_atom": 48, "cohesive_energy_eV_per_atom": 5.31, "band_gap_eV": 0.0, "states_at_fermi_level_per_eV_per_atom": 0.73, "unenhanced_sommerfeld_coefficient_mJ_per_K2_per_mol_of_atoms": 1.72, "density_g_per_cm3": 7.61, "volume_Å3_per_atom": 19.81, "magnetic_order": "antiferromagnetic", "kind_of_order_is_decided_in_this_method": false, "net_moment_μB_per_formula_unit": 0.0, "formation_energy_with_spin_orbit_eV_per_atom": -0.661, "band_gap_with_spin_orbit_eV": 0.0, "states_at_fermi_level_with_spin_orbit_per_eV_per_atom": 0.73, "dimensions_of_bonding": 3, "is_polar": false, "nearest_neighbours_Å": {"Ni–Sb": 2.58, "Zr–Ni": 2.71}, "neighbours": {"Zr1": "3 Ni (2 at 2.73 and 1 at 3.17 Å), 4 Sb (1 at 2.92, 2 at 2.95 and 1 at 2.96 Å) and 5 Zr (4 at 3.47 and 1 at 3.66 Å)", "Zr2": "4 Ni (3 at 2.71 and 1 at 3.31 Å), 3 Sb (2 at 2.98 and 1 at 3.01 Å) and 9 Zr at 3.26 to 3.82 Å", "Ni": "2 Sb at 2.58 Å and 7 Zr (5 at 2.71 to 2.73 and 2 at 3.17 to 3.31 Å)", "Sb": "2 Ni at 2.58 Å (96° apart) and 7 Zr at 2.92 to 3.01 Å"}, "shortest_distances_of_other_pairs_Å": {"Ni–Ni": 3.82, "Sb–Sb": 3.82}, "lowest_mixture_of_other_formulas": [{"formula": "Zr5NiSb3", "space_group": "P6_3/mcm", "share_of_atoms": 0.75, "formation_energy_eV_per_atom": -0.797, "structure_is_from": "the Materials Project"}, {"formula": "ZrNi3", "space_group": "P6_3/mmc", "share_of_atoms": 0.167, "formation_energy_eV_per_atom": -0.441, "structure_is_from": "the Materials Project"}, {"formula": "ZrNi", "space_group": "Cmcm", "share_of_atoms": 0.083, "formation_energy_eV_per_atom": -0.456, "structure_is_from": "the Materials Project"}], "energy_above_that_mixture_meV_per_atom": 48}, "structure": {"cell": {"a": 5.61, "b": 3.821, "c": 7.839, "beta": 109.41}, "sites": [["Zr", "2e", 0.1863, 0.25, 0.4091], ["Zr", "2e", 0.7505, 0.25, 0.9431], ["Ni", "2e", 0.125, 0.25, 0.7966], ["Sb", "2e", 0.6264, 0.25, 0.2883]], "relaxed_in": "r²SCAN", "before_relaxation": {"source": "a calculated one from the Alexandria database", "space_group": "P2_1/m", "cell": {"a": 5.633, "b": 3.857, "c": 7.865, "beta": 109.99}, "sites": [["Zr", "2e", 0.1905, 0.25, 0.4091], ["Zr", "2e", 0.7495, 0.25, 0.9408], ["Ni", "2e", 0.128, 0.25, 0.7998], ["Sb", "2e", 0.6289, 0.25, 0.2887]]}}, "notes_on_the_results": {"notes": ["The relaxed crystal is itself among the listed phases, one built by analogy with a form of Zr₂NiP.", "The magnetic order is undecided, since the lowest states are too close to rank with confidence. DFT often gives a metal weak moments that the real one lacks, so this one's may not be real."]}, "run_times": {"relaxation_and_ground_state": ["The learned potential PET-OMat, first guess at the structure, which DFT may not use (8 atoms): 10 s on 4 vCPUs (AMD EPYC).", "r²SCAN single point, 2 runs (8 atoms): 15 s (60 k-points, spin-polarised) and 18 s (240 k-points, light settings) on 4 vCPUs (AMD EPYC).", "r²SCAN single point, 16 runs (spin-polarised): from 9 s (8 atoms, 240 k-points, light settings) to 55 s (16 atoms, 120 k-points, light settings) on 16 vCPUs (AMD EPYC), summing to 7.1 min.", "r²SCAN relaxation (8 atoms, 240 k-points, spin-polarised, 6 steps): 33 s on 16 vCPUs (AMD EPYC).", "r²SCAN single point with band energies (16 atoms, 320 k-points, bands at 214 k-points, spin-polarised): 78 s on 16 vCPUs (Intel Xeon).", "r²SCAN single point with density of states (16 atoms, 70 k-points, 560-point k-mesh for the density of states, spin-polarised): 35 s on 16 vCPUs (AMD EPYC).", "r²SCAN+SOC single point with density of states (16 atoms, 70 k-points, 560-point k-mesh for the density of states): 2.3 min on 16 vCPUs (AMD EPYC).", "Together these used 3.2 vCPU-hours."]}}